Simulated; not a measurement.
{"property": "adsorption energy", "adsorbate": "H", "adsorbate_name": "hydrogen atom", "adsorbate_formula": "H", "surface": "bare RuO₂(110)", "series": ["Adsorption of single atoms on bare RuO₂(110), changing the element", "Adsorption of H on the bare (110) faces of rutile oxides, changing the metal"], "definition": "The energy of the slab with one adsorbate, less those of the relaxed clean slab and the free adsorbate, so that a negative one means binding. It has no zero-point, thermal or spin–orbit term.", "method": "Plane-wave PAW DFT, with a dipole correction and Gaussian smearing of 0.2 eV, extrapolated to none. r²SCAN+rVV10 relaxed the slabs at a cutoff of 570 eV with a shifted 2×2 mesh, and their energies are single points with a Γ-centred 3×3 mesh. rev-vdW-DF2, vdW-DF2 and RPBE each relaxed the lowest structure and its references again, with no search of its own (so a looser form may be lower in it) and with the slab scaled to its own lattice, at 510 eV (570 for vdW-DF2). The free adsorbate is in a box, at Γ with 0.01 eV of smearing. The DFT code's cutoffs are the middle of a smooth edge, and its single points have its search for lower electronic states. Its runs with the adsorbate are spin-polarised, with a free moment.", "slab": "The slab was cut from the bulk crystal, with 3 trilayers. The lowest is held at the bulk's places. Its cell has 72 O and 36 Ru, and one adsorbate on one side, which is 0.85 per nm².", "search": "The learned potential PET-MAD with D3 and another learned potential proposed poses from 128 starts and 8 further moves. DFT took a few steps in 10 trials, and went on to relax 3. The search didn't look for reactions with the surface or for sites beneath it, which may lie lower. Starts were put in contact, so a barrier may lie between the gas and a structure here.", "known_errors": "Against 5 measured energies of small molecules on RuO₂, IrO₂ and TiN, r²SCAN+rVV10 failed our check. It missed them by 0.47 eV on average (41% of their mean), mostly binding too strongly. The other methods' errors in the energies were 31% in rev-vdW-DF2, 17% in vdW-DF2 and 36% in RPBE. Against the RPA on its own structures, on Cu, Ru, Mo and TiN, r²SCAN+rVV10 bound molecules more strongly by 0.42 eV on average (44%, in 38 cases), and atoms and radicals by 0.45 eV (12%, in 17). rev-vdW-DF2 did so by 21% and 13%. In 70 random cases, two searches that were at least as thorough as this one differed by over 0.05 eV in five (by up to 1.2 eV, or about 50%), and in a sixth only one of them found a minimum with the molecule whole. So a lower structure is missed in a few per cent or more. In 25 cases, 1.3 to 2 times the area moved the energy by 0.02 eV on average (1%), and 0.19 at most. On ten metallic faces two more held layers moved CO's and O's energies by 0.06 eV on average (2%), and by 0.13 at most.", "notes": ["This slab's lowest state is magnetic in r²SCAN+rVV10, and more weakly so in RPBE, which wasn't checked against a measurement.", "That magnetism lowers the clean slab by 2.4 eV in r²SCAN+rVV10, which is probably much exaggerated."], "adsorption_energy_eV": {"r²SCAN+rVV10": -3.51, "rev-vdW-DF2": -3.5, "vdW-DF2": -3.43, "RPBE": -3.21}, "agreement": "The 4 functionals agree on the sign. They span 0.30 eV, or 9% of r²SCAN+rVV10's value.", "the_same_from_half_of_H2_eV": {"r²SCAN+rVV10": -1.17, "rev-vdW-DF2": -1.07, "vdW-DF2": -0.98, "RPBE": -0.93}, "in_r²SCAN+rVV10": {"geometry": {"about": "A bond here is a distance within 0.4 Å of the sum of two covalent radii, or 0.3 Å with H.", "binding": "It is bonded to 1 O of the surface.", "bonds_to_the_surface": {"adsorbate H to surface O (which had bonds to 2 Ru)": {"ang": [0.96], "bond_index_ICOBI": [0.79]}}, "height_of_its_lowest_H_over_the_outermost_O_ang": 0.95, "largest_move_in_the_slab_but_for_H_ang": {"O": 0.13}, "shortest_distance_to_its_periodic_images_ang": 11.25}, "parts_of_the_energy_eV": {"straining_the_slab": 0.44, "joining_the_two_in_those_shapes": -3.95}, "rVV10's_term_within_the_whole_eV": -0.03, "bader_charges_e": {"net_on_the_adsorbate's_atoms": 0.59, "at_its_closest_bonds_before_and_after": {"surface O (which had bonds to 2 Ru)": [-0.82, -1.11]}}, "work_function_clean_and_covered_eV": [5.68, 5.22], "moments_muB": {"free_adsorbate": 1.0, "clean_slab": 10.1, "slab_with_the_adsorbate": 9.49, "of_which_on_the_adsorbate_by_hirshfeld": 0.0, "sum_of_the_slab's_atoms'_sizes_clean_and_covered": [43.8, 43.1]}, "vibrations": {"about": "Harmonic and unscaled. The slab is fixed. Modes against the surface are rough, and those under 100 cm⁻¹ aren't listed.", "adsorbed_per_cm": [3691, 824, 312], "change_of_zero_point_energy_on_adsorption_eV": 0.3}, "structure": {"about": "In Å, from the slab's nearest atom, with z along the outward normal.", "cell_ang": [[11.253, 0.0, 0.0], [-4.165, 10.454, 0.0], [0.0, 0.0, 26.0]], "adsorbate": ["H -0.23 -0.34 0.87"], "nearest_atoms_of_the_slab": ["O 0.00 0.00 0.00", "Ru -1.36 0.84 -1.28", "Ru 1.29 -0.95 -1.28", "O -2.41 -0.79 -1.27", "O 0.16 -2.53 -1.27", "O -2.66 1.72 -0.12", "O 2.58 -1.83 -0.12", "O -0.04 -0.06 -2.53", "O -0.25 2.42 -1.30", "O 2.34 0.67 -1.30", "Ru -1.81 -2.67 -1.47"]}}, "as_the_other_functionals_relaxed_it": {"rev-vdW-DF2": {"lattice_longer_by_percent": 0.6, "bond_from_its_H_to_O_ang": 0.97}, "vdW-DF2": {"lattice_longer_by_percent": 3.1, "bond_from_its_H_to_O_ang": 0.97}, "RPBE": {"lattice_longer_by_percent": 1.7, "bond_from_its_H_to_O_ang": 0.97}}, "orbital_levels_from_the_vacuum_eV": {"about": "An empty level within 1.2 eV of the vacuum is left out.", "r²SCAN+rVV10": {"free_adsorbate": {"highest_filled": -7.98}}}, "runs_below": "They are those on the slab with its adsorbate, and any that ran out of memory. The references' had like inputs, and are left out with their warnings. The first steps were stopped after six on purpose, which the DFT code can call a failure.", "run_times": ["relaxations with a learned potential, and not DFT (109 atoms): 7 s on one shared H100.", "search for poses with the learned potential PET-MAD-S 1.6.0 and D3 (109 atoms): 313 s on 16 vCPUs (Intel Xeon).", "r²SCAN+rVV10 first steps from several poses in the DFT code, 3 runs (109 atoms): 870 to 1,529 s each on 8 vCPUs (AMD EPYC).", "r²SCAN+rVV10 relaxation, 2 runs (109 atoms): 431 to 504 s each on 8 vCPUs (AMD EPYC).", "run in the DFT code that needed more memory, 2 runs: 163 to 502 s each on 8 vCPUs (AMD EPYC).", "r²SCAN+rVV10 forces at displaced structures, for vibrations, in the DFT code (109 atoms): 377 s on 16 vCPUs (AMD EPYC).", "r²SCAN+rVV10 single point (109 atoms): 612 s on 16 vCPUs (AMD EPYC).", "rev-vdW-DF2 relaxation (109 atoms): 363 s on 8 vCPUs (AMD EPYC).", "rev-vdW-DF2 single point (109 atoms): 1,347 s on 16 vCPUs (Intel Xeon).", "vdW-DF2 relaxation (109 atoms): 220 s on 16 vCPUs (Intel Xeon).", "vdW-DF2 single point (109 atoms): 419 s on 16 vCPUs (AMD EPYC).", "RPBE relaxation (109 atoms): 305 s on 8 vCPUs (AMD EPYC).", "RPBE single point (109 atoms): 430 s on 16 vCPUs (Intel Xeon)."]}